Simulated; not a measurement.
{"formula": "V23C6", "space_group": "Fm-3m", "property": "relaxed structure and formation energy", "method": {"name": "r²SCAN", "program": "dft", "known_error": "On magnetic metals in our tests, it missed measured formation enthalpies by 0.08 eV per atom and volumes by 2% on average. Its competing phases and elements may have used any of our builds. Put on one zero, their energies agreed within 0.13 meV per atom in nine of ten, but about one magnetic run in fifty ended in another state."}, "notes": ["A learned potential took the relaxation's first steps, and DFT finished it. No distortion of lower symmetry was looked for, except any that an order of spins or orbitals brings, so the crystal may be unstable against one.", "The hull is built from a list of measured and predicted phases of these elements, in the same method. Most of those were relaxed by a learned potential and then loosely by DFT, which in a few left the potential's cell as it was.", "In our tests the cohesive energies of 22 transition metals missed by 0.4 eV per atom on average, and a compound carries its elements' errors in proportion.", "The states at the Fermi level are averaged over about 0.1 eV.", "A label such as V1 counts that element's sites, in the structure's order.", "The formation energy is relative to bcc V and graphite.", "Our list of phases has no other structure of this formula, so none was compared."], "caution": "Some of these results are doubtful; see the notes after them.", "structure": {"cell": {"a": 10.955}, "sites": [["V", "4a", 0, 0, 0], ["V", "8c", 0.25, 0.25, 0.25], ["V", "32f", 0.3852, 0.3852, 0.3852], ["V", "48h", 0, 0.172, 0.172], ["C", "24e", 0.274, 0, 0]], "relaxed_in": "r²SCAN", "before_relaxation": {"source": "a guess, made by putting other elements into another crystal's structure, and relaxing or resizing it with learned potentials", "space_group": "Fm-3m", "cell": {"a": 10.96}, "sites": [["V", "4a", 0, 0, 0], ["V", "8c", 0.25, 0.25, 0.25], ["V", "32f", 0.3848, 0.3848, 0.3848], ["V", "48h", 0, 0.1726, 0.1726], ["C", "24e", 0.2732, 0, 0]]}}, "values": {"formation_energy_eV_per_atom": -0.339, "energy_above_hull_meV_per_atom": 17, "cohesive_energy_eV_per_atom": 5.62, "band_gap_eV": 0.0, "states_at_fermi_level_per_eV_per_atom": 0.81, "unenhanced_sommerfeld_coefficient_mJ_per_K2_per_mol_of_atoms": 1.91, "density_g_per_cm3": 6.28, "volume_Å3_per_atom": 11.34, "magnetic_order": "antiferromagnetic", "kind_of_order_is_decided_in_this_method": false, "net_moment_μB_per_formula_unit": 0.0, "dimensions_of_bonding": 3, "is_polar": false, "nearest_neighbours_Å": {"V–C": 2.16, "V–V": 2.42}, "neighbours": {"V1": "12 V at 2.67 Å", "V2": "16 V (4 at 2.57 and 12 at 2.99 Å)", "V3": "3 C at 2.16 Å and 10 V (3 at 2.52, 1 at 2.57 and 6 at 2.73 Å)", "V4": "2 C at 2.19 Å (151° apart) and 12 V at 2.42 to 2.99 Å", "C": "8 V (4 at 2.16 and 4 at 2.19 Å) [CV₈ square antiprism]"}, "lowest_mixture_of_other_formulas": [{"formula": "V2C", "space_group": "Pnma", "share_of_atoms": 0.621, "formation_energy_eV_per_atom": -0.572, "structure_is_by_analogy": true}, {"formula": "V", "share_of_atoms": 0.379}], "energy_above_that_mixture_meV_per_atom": 17}, "notes_on_the_results": {"notes": ["Through its 3 C, V3 shares edges with 3 V, and corners with 15 V (V–C–V 78 to 142°). Through its 2 C, V4 shares corners with 14 V (V–C–V 75 to 142°).", "The V₂C in the mixture lies 9 meV per atom below a measured form, which is in space group Pbcn (COD 1533881).", "The relaxed crystal is itself among the listed phases, one built by analogy with a form of Cr₂₃C₆.", "The magnetic order is undecided, since the lowest states are too close to rank with confidence. DFT often gives a metal weak moments that the real one lacks, so this one's may not be real."]}, "run_times": {"relaxation_and_ground_state": ["The learned potential PET-OMat, first guess at the structure, which DFT may not use (29 atoms): 10 s on 4 vCPUs (AMD EPYC).", "r²SCAN single point, 4 runs (29 atoms): from 10 s (5×5×5 k-mesh, light settings) to 24 s (3×3×3 k-mesh, spin-polarised) on 4 vCPUs (AMD EPYC), summing to 67 s.", "r²SCAN single point, 11 runs: from 10 s (29 atoms, 7×7×7 k-mesh) to 2.4 min (29 atoms, 5×5×5 k-mesh, spin-polarised, light settings) on 16 vCPUs (AMD EPYC), summing to 7.0 min.", "r²SCAN relaxation, 2 runs (29 atoms, 5×5×5 k-mesh): 8 s (2 steps) and 11 s (5 steps) on 16 vCPUs (AMD EPYC).", "r²SCAN single point with band energies (29 atoms, 7×7×7 k-mesh, bands at 47 k-points, spin-polarised): 60 s on 16 vCPUs (AMD EPYC).", "Together these used 2.3 vCPU-hours."]}}